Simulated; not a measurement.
{"formula": "Cu2CoSe4", "space_group": "Imma", "property": "magnetic ground state among collinear orders", "method": {"name": "r²SCAN", "program": "dft", "known_error": "On metals of V to Ni other than oxides and halides in our tests, it told rightly whether a magnet has a net moment or is an antiferromagnet in 82 of 96, made strong magnets' net moments 14% too large on average, and gave moments to 13 of 22 that have no magnetic order. Its competing phases and elements may have used any of our builds. Put on one zero, their energies agreed within 0.13 meV per atom in nine of ten, but about one magnetic run in fifty ended in another state."}, "structure": {"cell": {"a": 7.083, "b": 7.168, "c": 10.166}, "sites": [["Cu", "4a", 0, 0, 0], ["Cu", "4e", 0, 0.25, 0.6242], ["Co", "4c", 0.25, 0.25, 0.25], ["Se", "8h", 0, 0.0271, 0.2452], ["Se", "8i", 0.2367, 0.25, 0.0172]], "relaxed_in": "r²SCAN", "starting_structure": "a calculated one from the Alexandria database"}, "values": {"magnetic_order": "none", "kind_of_order_is_decided_in_this_method": true, "net_moment_μB_per_formula_unit": 0.0}, "ground_state": {"method": "r²SCAN", "program": "dft", "energy_above_hull_meV_per_atom": 49}, "notes_on_the_results": {"notes": ["No lower state came from starting with parallel or opposed spins."]}}